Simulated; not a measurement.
{"series": "Loss of dmae from M(NMe2)3(dmae) as a radical, in the gas", "what_changes": "the central atom, M", "about": "These values are gathered from the members' own records, and the series may have further members that aren't given here. A pair of members is compared in the methods that have both. The methods disagree on it if two put it in opposite orders, each by more than any stated margin, and it's otherwise too close to tell if one is within that margin. Signs are counted likewise. A percentage is null where the mean size is within the margin. Agreement between methods doesn't show that they're right.", "quantities": [{"quantity": "the reaction's enthalpy at 298 K, in kJ/mol", "methods_and_checks": [{"for": ["Ti(NMe2)3(dmae)", "Zr(NMe2)3(dmae)", "Hf(NMe2)3(dmae)"], "about": "Single points, in Gaussian bases, on PBE0-D3(BJ) structures, with shared vibrational and spin–orbit terms. CCSD(T) is in a triple-zeta basis, with MP2's correction to quadruple zeta. A member may never have been made. The check that follows covers only the members that are marked as within it. On 30 measured transition metals' bond enthalpies (nearly all to F, Cl or methyl, and none of them to Zr or Hf), ωB97M-V is off by a mean of 18 kJ/mol (4.8%), and passes the marks that were set beforehand."}, {"for": ["Si(NMe2)3(dmae)"], "about": "Single points, in Gaussian bases, on PBE0-D3(BJ) structures, with shared vibrational and spin–orbit terms. CCSD(T) is in a triple-zeta basis, with MP2's correction to quadruple zeta. A member may never have been made. The check that follows covers only the members that are marked as within it. On 36 measured main-group bond enthalpies (nearly all to H, halogens or alkyls, and none of them to Ga or In), ωB97M-V is off by a mean of 10 kJ/mol (3.1%), and passes the marks that were set beforehand."}], "members": [{"member": "Ti(NMe2)3(dmae)", "note": "ωB97M-V's reaction energy is 42 kJ/mol below CCSD(T)'s 487 (both electronic), so the main value is unsure.", "ωB97M-V": 432.3, "PBE0-D3(BJ)": 412.9, "r²SCAN-D4": 417.6, "ωB97M(2)": 458.2, "CCSD(T)": 474.5}, {"member": "Zr(NMe2)3(dmae)", "ωB97M-V": 521.1, "PBE0-D3(BJ)": 480.9, "r²SCAN-D4": 465.1, "ωB97M(2)": 522.3, "CCSD(T)": 530.1}, {"member": "Hf(NMe2)3(dmae)", "ωB97M-V": 546.4, "PBE0-D3(BJ)": 502.9, "r²SCAN-D4": 486.5, "ωB97M(2)": 549.0, "CCSD(T)": 558.5}, {"member": "Si(NMe2)3(dmae)", "ωB97M-V": 510.4, "PBE0-D3(BJ)": 463.9, "r²SCAN-D4": 442.8, "ωB97M(2)": 506.6, "CCSD(T)": 513.0}], "agreement": {"margin": 4.0, "all methods": {"on_each_member's_sign": {"agree": 4, "disagree": 0}, "on_each_pair's_order": {"agree": 6, "disagree": 0}}, "PBE0-D3(BJ) against ωB97M-V": {"on_each_member's_sign": {"agree": 4, "disagree": 0}, "on_each_pair's_order": {"agree": 6, "disagree": 0}, "mean_difference": -37.4, "mean_absolute_difference_as_percent_of_the_mean_size": 7.4, "mean_absolute_difference_in_changes_between_members_as_percent_of_their_mean_size": 24.0}, "r²SCAN-D4 against ωB97M-V": {"on_each_member's_sign": {"agree": 4, "disagree": 0}, "on_each_pair's_order": {"agree": 6, "disagree": 0}, "mean_difference": -49.5, "mean_absolute_difference_as_percent_of_the_mean_size": 9.9, "mean_absolute_difference_in_changes_between_members_as_percent_of_their_mean_size": 46.1}, "ωB97M(2) against ωB97M-V": {"on_each_member's_sign": {"agree": 4, "disagree": 0}, "on_each_pair's_order": {"agree": 6, "disagree": 0}, "mean_difference": 6.47, "mean_absolute_difference_as_percent_of_the_mean_size": 1.7, "mean_absolute_difference_in_changes_between_members_as_percent_of_their_mean_size": 25.6}, "CCSD(T) against ωB97M-V": {"on_each_member's_sign": {"agree": 4, "disagree": 0}, "on_each_pair's_order": {"agree": 6, "disagree": 0}, "mean_difference": 16.5, "mean_absolute_difference_as_percent_of_the_mean_size": 3.3, "mean_absolute_difference_in_changes_between_members_as_percent_of_their_mean_size": 34.5}}}]}